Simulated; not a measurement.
{"formula": "Nb4Ir5Al", "space_group": "P4/mmm", "property": "optical response and colour of a metal", "method": {"name": "r²SCAN", "program": "dft", "known_error": "In our tests on 21 metals, its reflectance near 633 nm missed the measured one by 4 percentage points in the median, but by 19 to 28 in copper, TiN and AuAl₂, and in an earlier test by 38 in VN."}, "notes": ["The spectrum is that of independent particles, without local fields or spin–orbit coupling. The free electrons' damping isn't calculated, but taken as 0.1 eV. The transitions between bands are smeared by 0.1 eV, and their lifetimes, which would smooth peaks and dips, are left out.", "A reflectance is a flat surface's at normal incidence, and the colour is that of its mirror reflection in daylight. They and ε are means over polarisations. The film is free-standing and has that mean ε, and the sunlight is AM1.5G. The sphere is far smaller than the wavelength, and a value for a range is a mean over photon energy.", "The lowest plasmon is taken as the first energy at which ε₁ rises through zero with an ε₂ under 2, or under 5 if that zero is sharp."], "values": {"unscreened_plasma_energy_of_free_electrons_eV": 6.67, "least_unscreened_plasma_energy_over_polarisations_eV": 5.54, "polarisation_of_plasmon_and_onset": "across c", "lowest_plasmon_eV": null, "interband_onset_eV": null, "reflectance_percent": {"450 nm": 57, "550 nm": 56, "633 nm": 51, "650 nm": 50}, "permittivity_at_633_nm": {"ε1": 13, "ε2": 22}, "interband_ε2": {"0.5 eV": 56, "0.75 eV": 31, "1 eV": 14, "1.25 eV": 8.0, "1.5 eV": 9.2, "2 eV": 23, "3 eV": 25, "5 eV": 14}, "colour_CIELAB": {"L*": 79, "a*": -3, "b*": -2, "C*": 4}, "sunlight_absorbed_by_an_opaque_piece_percent": 39, "daylight_through_a_10_nm_film_percent": 15, "width_of_hyperbolic_range_eV": 0.0, "absorption_of_a_small_sphere_in_water_um2_per_um3": {"400 to 700 nm": 8.8, "700 to 1350 nm": 6.8}, "mean_interband_ε2_from_800_to_2500_nm": 20}, "structure": {"cell": {"a": 2.88, "c": 18.527}, "sites": [["Nb", "2g", 0, 0, 0.1035], ["Nb", "2g", 0, 0, 0.3114], ["Ir", "1c", 0.5, 0.5, 0], ["Ir", "2h", 0.5, 0.5, 0.2069], ["Ir", "2h", 0.5, 0.5, 0.4146], ["Al", "1b", 0, 0, 0.5]], "relaxed_in": "r²SCAN", "starting_structure": "a calculated one from the Alexandria database"}, "ground_state": {"method": "r²SCAN", "program": "dft", "energy_above_hull_meV_per_atom": 5, "magnetic_order": "none"}, "notes_on_the_results": {"notes": ["The free electrons' plasma energy is 6.67 eV (7.2 across c and 5.5 along c). The plasmon is given for light polarised across c, where the crystal conducts best. That polarisation's ε₁ first rises through zero at 1.43 eV, but with an ε₂ of 8.8 that is too damped to count as a plasmon. That polarisation has no plasmon up to 24 eV.", "Up to 8 eV, the mean ε₂ of the transitions between bands has a local peak of 29 at 2.4 eV. For light polarised across c, the ε₂ of the transitions between bands is already over 1 at 0.3 eV, the lowest energy that is looked at, so no onset is given.", "At 633 nm, depending on the polarisation, it reflects 52% across c and 48% along c, a contrast of 4 points.", "Between 0.5 and 5 eV, a small sphere of it in water absorbs with its most prominent peak at 1.39 eV, where its cross-section for each volume is 16 μm² per μm³ and ε is −2.9 + 8.5i for the polarisation that absorbs most. By 5 eV that cross-section has risen further, to 41. The sphere's plasmon needs ε₁ near −3.5 and a small ε₂.", "From 3.29 eV to 4.75 eV, ε₁ is negative for one polarisation and positive for another, and that is the widest of several such stretches. But to count as hyperbolic it has to be larger in size than ε₂ in both, and no such range is 0.05 eV wide. Within that stretch it comes nearest at 3.60 eV, where ε is −4.5 + 19i across c and 2.9 + 17i along c."]}, "run_times": {"this_property": ["r²SCAN single point with independent-particle optics (10 atoms, 484 k-points, 242-point k-mesh for the optics, 166 bands, k·p interpolation between the k-points): 2.9 min on 4 vCPUs (AMD EPYC)."]}}